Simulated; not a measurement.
{"material": "amorphous Ti₀.₆Zr₀.₄O₂ on InGaAs₂", "family": "amorphous insulators on silicon, germanium and other cubic channels", "design": {"channel": "InGaAs2", "host": "Ti", "guest": "Zr", "share": 0.4, "nitrogen": 0}, "what": "one cell of amorphous Ti₀.₆Zr₀.₄O₂", "formula": "Ti21Zr14O70", "method": "Quenched from the melt with the learned potential PET-MAD, which also gave the vibrations, and relaxed with its cell in r²SCAN (our DFT code). The gap with vibrations is from one snapshot, so its difference from the gap at rest is noisy. A gap is at Γ. It passes over one filled level for every 20 anions, and up to as many empty ones that are spread over fewer than ten atoms. The optical permittivity is from r²SCAN in VASP.", "check_against_measurements": {"summary": "This method failed its check, against internal photoemission from one group on 12 channels and photoemission from seven groups on silicon. Between channels, a change in the insulator's conduction edge over the channel's valence edge was 0.68 eV off (root mean square), where 0.5 was allowed and predicting no change gives 0.70. A change of insulator was 0.69 eV off for electrons, against 0.64, and 0.87 for holes, against 0.92. Without silica, both were about twice as far off as predicting no change. Against internal photoemission, the conduction edges of insulators other than silica lay 0.5 eV too low on silicon, on average, and 0.5 eV too high on germanium. Barriers for holes were 0.7 eV too high on average, and Al₂O₃'s and HfO₂'s on silicon 0.9 to 2.3 eV too high. Nine of the alloy channels weren't compared, SiGe among them. The channel's gap, which the barrier for electrons subtracts, is unchecked, as are the density, the permittivity and the bonds.", "properties": {}}, "caveats": ["By our own rule, a cell is partly crystallised if its cations' strongest Bragg peak is over half a perfect crystal's. Glassy ones have 0.15 to 0.4 of it, and some lie between.", "The hybrid's gaps of these glasses can miss those of real films by about 2 eV either way. Silica's is 9.9 eV against a measured 8.9 (Afanas'ev and Stesmans, 2000)."], "quench_ps": 13.8, "partly_crystallised": false, "density_g_cm3": 3.818, "optical_permittivity_zz": 4.374, "gap_ev": {"r2scan": 3.644, "hse06": 4.759, "dielectric_dependent_pbe0": 5.317, "dielectric_dependent_pbe0_with_vibrations": 4.973}, "cations": {"Ti": {"anions_around": 5.095, "median_bond_angstrom": 1.894}, "Zr": {"anions_around": 6.286, "median_bond_angstrom": 2.112}}, "largest_force_left_ev_angstrom": 0.036, "structure_from_learned_potential": {"lattice_angstrom": [[11.4, 0.0, 0.0], [0.0, 11.4, 0.0], [0.0, 0.0, 11.4]], "sites_fractional": [["Ti", 0.4994, 0.7499, 0.4444], ["O", 0.7329, 0.8922, 0.6844], ["O", 0.7443, 0.1253, 0.0449], ["Ti", 0.4098, 0.2006, 0.3857], ["O", 0.152, 0.9784, 0.185], ["O", 0.8695, 0.3535, 0.2358], ["O", 0.8913, 0.294, 0.7328], ["O", 0.0055, 0.8679, 0.6312], ["O", 0.6186, 0.8551, 0.4808], ["O", 0.0607, 0.2294, 0.1383], ["O", 0.5358, 0.4857, 0.7713], ["O", 0.925, 0.2904, 0.4719], ["O", 0.3295, 0.06, 0.3216], ["O", 0.182, 0.4113, 0.4806], ["Zr", 0.5555, 0.6442, 0.8824], ["Ti", 0.8844, 0.9132, 0.7307], ["Zr", 0.5454, 0.4924, 0.3232], ["O", 0.5227, 0.8342, 0.8241], ["Ti", 0.7969, 0.3119, 0.3684], ["Zr", 0.6929, 0.0081, 0.4109], ["O", 0.0536, 0.1463, 0.584], ["Ti", 0.4329, 0.8982, 0.9603], ["Ti", 0.1961, 0.7041, 0.9712], ["O", 0.4821, 0.2109, 0.2389], ["O", 0.8825, 0.0743, 0.735], ["O", 0.8316, 0.3214, 0.0011], ["O", 0.2295, 0.1691, 0.7522], ["Zr", 0.6348, 0.5013, 0.6189], ["O", 0.3106, 0.6766, 0.1348], ["O", 0.156, 0.8887, 0.4046], ["O", 0.4679, 0.1145, 0.6925], ["O", 0.5357, 0.1281, 0.4669], ["Ti", 0.3242, 0.4695, 0.4908], ["Ti", 0.3094, 0.0921, 0.6492], ["O", 0.2555, 0.944, 0.631], ["Zr", 0.2482, 0.5251, 0.2017], ["O", 0.0685, 0.1244, 0.3394], ["O", 0.9731, 0.4735, 0.8935], ["O", 0.0991, 0.5763, 0.275], ["Zr", 0.3971, 0.3053, 0.0975], ["Ti", 0.5865, 0.8184, 0.6746], ["O", 0.3035, 0.8154, 0.9348], ["Ti", 0.9058, 0.1846, 0.609], ["Ti", 0.9261, 0.4557, 0.7442], ["Zr", 0.0026, 0.9482, 0.0172], ["Zr", 0.6076, 0.1045, 0.1477], ["O", 0.7497, 0.1446, 0.5447], ["Ti", 0.1775, 0.5844, 0.6983], ["O", 0.4359, 0.3618, 0.4316], ["O", 0.2427, 0.396, 0.0732], ["Zr", 0.8211, 0.1881, 0.8791], ["Zr", 0.8862, 0.1932, 0.1391], ["Ti", 0.1224, 0.4175, 0.9515], ["Ti", 0.15, 0.8469, 0.564], ["O", 0.8589, 0.9687, 0.4176], ["O", 0.4208, 0.4482, 0.1984], ["O", 0.9061, 0.8816, 0.8834], ["O", 0.7953, 0.5138, 0.6785], ["O", 0.6537, 0.4458, 0.1966], ["O", 0.5492, 0.0188, 0.0007], ["O", 0.3883, 0.8122, 0.3407], ["O", 0.5886, 0.328, 0.6228], ["O", 0.9761, 0.7893, 0.2525], ["O", 0.0777, 0.782, 0.045], ["O", 0.5215, 0.7544, 0.0331], ["O", 0.2109, 0.4608, 0.8272], ["O", 0.3912, 0.3016, 0.8889], ["O", 0.5455, 0.5881, 0.4905], ["Zr", 0.9992, 0.9473, 0.3181], ["O", 0.1188, 0.2653, 0.9214], ["O", 0.3381, 0.5665, 0.3703], ["O", 0.2875, 0.1619, 0.0736], ["O", 0.9223, 0.0147, 0.1681], ["O", 0.6231, 0.9715, 0.2591], ["O", 0.2878, 0.181, 0.5137], ["O", 0.9437, 0.1142, 0.9681], ["O", 0.1388, 0.0078, 0.9298], ["O", 0.5479, 0.6691, 0.2792], ["O", 0.6821, 0.5654, 0.9617], ["O", 0.6617, 0.1647, 0.7894], ["O", 0.6918, 0.4173, 0.4299], ["O", 0.7464, 0.1715, 0.2883], ["O", 0.2488, 0.2686, 0.2999], ["Ti", 0.1767, 0.1544, 0.2053], ["Ti", 0.0174, 0.6613, 0.1684], ["O", 0.8819, 0.5937, 0.1333], ["O", 0.1279, 0.5703, 0.0523], ["O", 0.5494, 0.2462, 0.0275], ["O", 0.147, 0.6802, 0.822], ["Ti", 0.6047, 0.1795, 0.6205], ["O", 0.63, 0.6725, 0.7098], ["Ti", 0.2823, 0.9249, 0.2752], ["Ti", 0.4472, 0.752, 0.1762], ["Zr", 0.121, 0.2466, 0.453], ["Ti", 0.3811, 0.4488, 0.8145], ["O", 0.1914, 0.695, 0.5827], ["O", 0.3306, 0.5081, 0.6549], ["O", 0.3939, 0.5691, 0.9168], ["O", 0.4483, 0.7783, 0.5898], ["Ti", 0.2197, 0.1369, 0.9136], ["O", 0.3869, 0.9026, 0.1379], ["O", 0.3673, 0.037, 0.8842], ["Zr", 0.5068, 0.1505, 0.8813], ["Zr", 0.774, 0.4736, 0.0792], ["O", 0.0443, 0.5091, 0.657]]}, "structure_after_r2scan": {"lattice_angstrom": [[11.446, 0.145, -0.161], [0.145, 11.616, -0.001], [-0.161, -0.001, 11.134]], "sites_fractional": [["Ti", 0.4863, 0.7343, 0.455], ["O", 0.7318, 0.9017, 0.6634], ["O", 0.7482, 0.1231, 0.0372], ["Ti", 0.4088, 0.191, 0.3911], ["O", 0.1526, 0.9782, 0.1818], ["O", 0.8948, 0.3744, 0.2225], ["O", 0.8747, 0.2947, 0.7296], ["O", 0.0108, 0.8712, 0.6349], ["O", 0.6142, 0.8253, 0.484], ["O", 0.0689, 0.2319, 0.1482], ["O", 0.5277, 0.4895, 0.7711], ["O", 0.9106, 0.2913, 0.461], ["O", 0.3283, 0.0506, 0.3274], ["O", 0.1779, 0.4065, 0.4493], ["Zr", 0.5494, 0.6457, 0.8852], ["Ti", 0.8846, 0.9193, 0.7273], ["Zr", 0.5451, 0.491, 0.3309], ["O", 0.532, 0.8402, 0.8279], ["Ti", 0.7899, 0.3466, 0.3371], ["Zr", 0.6949, 0.979, 0.4478], ["O", 0.0424, 0.1601, 0.5904], ["Ti", 0.4352, 0.902, 0.9613], ["Ti", 0.2136, 0.7002, 0.9542], ["O", 0.4912, 0.201, 0.2519], ["O", 0.8826, 0.0757, 0.731], ["O", 0.8246, 0.3218, 0.9946], ["O", 0.2162, 0.1633, 0.7493], ["Zr", 0.6375, 0.4949, 0.6244], ["O", 0.3213, 0.6714, 0.1275], ["O", 0.15, 0.8807, 0.4024], ["O", 0.4547, 0.1395, 0.7006], ["O", 0.5264, 0.1105, 0.4831], ["Ti", 0.3205, 0.4549, 0.4841], ["Ti", 0.3046, 0.0937, 0.6486], ["O", 0.2579, 0.945, 0.6254], ["Zr", 0.249, 0.533, 0.2004], ["O", 0.0808, 0.1174, 0.3478], ["O", 0.9702, 0.4691, 0.9004], ["O", 0.108, 0.6169, 0.265], ["Zr", 0.3907, 0.2967, 0.1162], ["Ti", 0.5902, 0.8142, 0.677], ["O", 0.3139, 0.813, 0.9207], ["Ti", 0.8904, 0.1936, 0.6], ["Ti", 0.9255, 0.4488, 0.7461], ["Zr", 0.0019, 0.9459, 0.0293], ["Zr", 0.6233, 0.1087, 0.1557], ["O", 0.7414, 0.1314, 0.5489], ["Ti", 0.1695, 0.576, 0.6862], ["O", 0.4385, 0.3533, 0.4355], ["O", 0.2366, 0.3947, 0.0858], ["Zr", 0.819, 0.1799, 0.8764], ["Zr", 0.8942, 0.2067, 0.1325], ["Ti", 0.1239, 0.4151, 0.9541], ["Ti", 0.1526, 0.8439, 0.5673], ["O", 0.863, 0.9558, 0.4258], ["O", 0.43, 0.4475, 0.1939], ["O", 0.9006, 0.8903, 0.8844], ["O", 0.796, 0.519, 0.6927], ["O", 0.6824, 0.4446, 0.2207], ["O", 0.5452, 0.0194, 0.0142], ["O", 0.3817, 0.8028, 0.3439], ["O", 0.6046, 0.3237, 0.6341], ["O", 0.9726, 0.8246, 0.1953], ["O", 0.0967, 0.7853, 0.0221], ["O", 0.5249, 0.7561, 0.0367], ["O", 0.2083, 0.4592, 0.8278], ["O", 0.3925, 0.3099, 0.8962], ["O", 0.5293, 0.5783, 0.5024], ["Zr", 0.9974, 0.9518, 0.3183], ["O", 0.1195, 0.2664, 0.9219], ["O", 0.3409, 0.5598, 0.3698], ["O", 0.286, 0.1553, 0.0694], ["O", 0.9239, 0.0366, 0.1767], ["O", 0.6421, 0.9864, 0.2823], ["O", 0.2776, 0.1861, 0.5138], ["O", 0.9505, 0.1175, 0.9703], ["O", 0.1348, 0.002, 0.9322], ["O", 0.5459, 0.6616, 0.2861], ["O", 0.6698, 0.5588, 0.9734], ["O", 0.654, 0.1488, 0.7968], ["O", 0.6897, 0.4295, 0.4457], ["O", 0.7538, 0.2099, 0.2652], ["O", 0.2751, 0.2591, 0.2826], ["Ti", 0.1857, 0.1473, 0.206], ["Ti", 0.0249, 0.6782, 0.1409], ["O", 0.8917, 0.6035, 0.1138], ["O", 0.135, 0.5759, 0.043], ["O", 0.5448, 0.2425, 0.0423], ["O", 0.1481, 0.6768, 0.807], ["Ti", 0.5996, 0.1766, 0.6292], ["O", 0.6335, 0.6714, 0.7173], ["Ti", 0.2804, 0.9195, 0.2762], ["Ti", 0.4488, 0.749, 0.1779], ["Zr", 0.1037, 0.2478, 0.456], ["Ti", 0.3775, 0.45, 0.8173], ["O", 0.1856, 0.6896, 0.5736], ["O", 0.3181, 0.4948, 0.649], ["O", 0.384, 0.5804, 0.9111], ["O", 0.4448, 0.7765, 0.6026], ["Ti", 0.2101, 0.1281, 0.9126], ["O", 0.3833, 0.8974, 0.1395], ["O", 0.3656, 0.0369, 0.8822], ["Zr", 0.5011, 0.152, 0.8906], ["Zr", 0.7876, 0.4762, 0.0787], ["O", 0.0389, 0.4955, 0.6491]]}, "run_times": ["r²SCAN and HSE06 on the channel's crystal in our DFT code (8 atoms): 279 s on 16 vCPUs (AMD EPYC).", "melt, quench and vibrations of the glass with PET-MAD, 6 runs (105 atoms): 2,243 to 2,755 s each on 4 vCPUs (AMD EPYC).", "r²SCAN relaxation of the glass in our DFT code, 6 runs (105 atoms): 144 to 437 s each on 16 vCPUs (AMD EPYC, Intel Xeon).", "levels of the glass in our DFT code, once with HSE06 and twice with dielectric-dependent PBE0, 6 runs (105 atoms): 324 to 544 s each on 16 vCPUs (AMD EPYC, Intel Xeon).", "melt and quench of the insulator on the channel with PET-MAD, 10 runs (241 atoms): 635 to 1,289 s each on 16 vCPUs (AMD EPYC, Intel Xeon).", "r²SCAN relaxation of the stack in our DFT code, 10 runs (241 atoms): 327 to 1,327 s each on 16 vCPUs (AMD EPYC, Intel Xeon)."]}